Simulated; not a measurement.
{"material": "amorphous Al₃₄Ge₃₁Si₃₀Sr₅ oxide", "nominal_atomic_percent": {"Al": 12.23, "Ge": 11.15, "O": 64.03, "Si": 10.79, "Sr": 1.8}, "how_its_cells_were_made": "The learned potential PET-MAD-S 1.6 cooled 6 melts of about 99 atoms (starting temperature 4000 to 4400 K) at 87 to 96 K/ps, with its pressure corrected to DFT's, to 45% of their starting temperature, and then to 300 K in a few ps. VASP, in r²SCAN+rVV10 without spin, then relaxed each glass's atoms and volume at 0 K. Springs kept the hot anions from pairing. So fast a quench leaves more disorder than a real glass has, and the composition may really crystallise or unmix.", "cell": "Number 5 of 6. One cell's values scatter about the glass's.", "atoms_in_the_cell": {"Al": 12, "Ge": 11, "O": 62, "Si": 10, "Sr": 2}, "structure": {"method": "A learned potential's quench, last relaxed in r²SCAN+rVV10 by our DFT code.", "cubic_cell_side_angstrom": 10.672, "positions_angstrom": {"Al": [[8.24, 10.46, 0.36], [4.4, 4.98, 6.36], [3.92, 9.23, 3.95], [0.25, 8.36, 8.02], [8.02, 5.24, 2.58], [5.78, 7.82, 5.57], [1.12, 8.01, 5.01], [6.96, 1.8, 7.13], [5.02, 3.87, 3.59], [2.48, 4.54, 8.97], [3.03, 7.09, 7.29], [1.62, 0.5, 4.51]], "Ge": [[1.6, 2.91, 2.44], [0.31, 2.44, 9.25], [1.99, 8.61, 0.32], [6.88, 7.92, 0.4], [2.11, 6.25, 2.56], [7.99, 6.69, 7.67], [4.76, 10.1, 0.93], [6.96, 1.52, 2.55], [5.3, 8.65, 8.65], [2.94, 2.36, 5.82], [4.01, 4.36, 0.52]], "O": [[4.99, 9.43, 5.39], [4.47, 6.78, 6.26], [5.0, 10.2, 7.82], [1.28, 1.91, 5.73], [3.71, 8.63, 0.53], [0.85, 4.04, 8.93], [8.4, 8.68, 0.29], [5.76, 2.33, 3.43], [9.5, 7.3, 8.24], [6.61, 0.26, 1.29], [2.83, 5.35, 7.45], [3.63, 3.81, 5.04], [5.25, 4.43, 7.79], [8.58, 0.25, 9.44], [8.06, 5.79, 6.21], [5.92, 9.38, 10.21], [7.69, 3.23, 6.44], [10.5, 2.61, 2.61], [5.9, 7.0, 9.8], [7.33, 7.86, 4.86], [10.38, 9.93, 7.66], [3.81, 6.27, 2.01], [1.29, 7.45, 1.52], [7.54, 6.17, 0.68], [1.57, 1.2, 9.34], [4.73, 7.6, 3.95], [3.94, 3.69, 2.11], [2.39, 1.76, 3.48], [5.72, 1.34, 6.02], [1.03, 8.09, 9.62], [1.5, 7.86, 6.78], [8.18, 0.57, 6.87], [1.93, 2.35, 0.83], [3.89, 0.69, 0.06], [5.81, 4.71, 5.16], [8.78, 9.19, 3.15], [9.41, 0.35, 1.52], [7.71, 5.39, 8.87], [6.59, 7.91, 7.46], [6.05, 2.08, 8.61], [2.17, 9.4, 4.39], [1.56, 10.27, 0.76], [2.83, 5.43, 10.46], [5.73, 4.45, 0.03], [10.08, 7.95, 5.02], [5.97, 7.99, 1.87], [1.95, 6.7, 4.21], [1.43, 4.67, 2.38], [3.51, 2.55, 7.46], [3.71, 8.01, 8.57], [4.38, 10.21, 2.63], [8.15, 0.95, 3.72], [8.16, 4.24, 4.08], [10.01, 1.88, 7.92], [3.37, 0.61, 5.64], [3.73, 3.3, 9.68], [8.82, 6.7, 3.0], [6.08, 5.41, 2.78], [9.91, 2.57, 10.61], [7.86, 2.67, 1.6], [9.31, 4.63, 1.48], [10.62, 0.24, 4.05]], "Si": [[2.27, 0.93, 0.11], [4.81, 0.1, 6.32], [5.2, 6.79, 2.64], [7.4, 4.49, 5.49], [9.35, 10.66, 3.09], [8.75, 7.88, 4.09], [4.79, 3.01, 8.41], [9.45, 3.03, 1.4], [6.67, 5.56, 10.08], [9.29, 0.38, 8.02]], "Sr": [[10.0, 6.55, 0.17], [9.63, 2.31, 5.26]]}}, "density": {"method": "The volume that VASP's r²SCAN+rVV10 gave after the learned potential's quench.", "known_error": "It was 4% from the measured density (root mean square) in 45 oxide glasses and dense films.", "g_per_cm3": 3.51}, "thermal_conductivity": {"method": "Calculated by the harmonic theory of Allen and Feldman, in r²SCAN+rVV10 without spin, by our plane-wave PAW DFT code. That relaxed the cell's atoms again at its volume, to 0.003 eV/Å, and found its force constants by perturbation theory, at 500 eV and Γ. They were interpolated to 4×4×4 wavevectors, with the long-ranged forces of the Born charges. A mode's diffusivity sums its couplings to the others by the heat flux, and we gave that sum's delta function a Gaussian's standard deviation of 1.4 meV, which is four spacings of the lower half of the modes. The modes have Bose–Einstein statistics, and the structure is frozen at every temperature. Anharmonicity, the long free paths of sound waves, any electrons' heat and a film's interfaces are left out.", "known_error": "It usually reads low, and it failed its check on films. For about 55 bulk oxide glasses at room temperature, it gave a median 0.8 of the measured value, and 0.65 to 1.1 for eight in ten. About a quarter of those were measured as diffusivities, which we multiplied by our own heat capacities. For 19 oxide and nitride films the median was 0.8 too, but that range was 0.5 to 1.6, and it predicted the changes between one laboratory's films no better than assuming none. In–Zn and In–Ga–Zn oxides read 0.45 to 0.75, and no oxide of Hf or Zr could be checked. Other temperatures are nearly unchecked, and the cold values can be much lower still, as Si₃N₄'s was at 100 K.", "at_300_k_w_per_m_k": 0.86, "along_x_y_and_z_at_300_k_w_per_m_k": [0.885, 0.902, 0.793], "by_temperature_w_per_m_k": {"100 K": 0.436, "150 K": 0.606, "200 K": 0.721, "250 K": 0.802, "300 K": 0.86, "400 K": 0.937, "500 K": 0.983, "600 K": 1.01}}, "dielectric_response": {"method": "Perturbation theory in r²SCAN+rVV10 by our DFT code, on a shifted 2×2×2 mesh, with the ions' part from the harmonic modes at Γ. One soft mode can dominate that part in a cell.", "known_error": "These weren't themselves checked against measurements. In 356 oxide cells both constants were a median 2% above those of a method in VASP, whose static constant erred by about 25% against measured oxides. That one was 1.6 to 1.8 times too high for five of nine films with much La or Zr, and only 0.4 to 0.6 of the four highest measured constants, those of Nb₂O₅, SrTa₂O₆, LaLuO₃ and a bismuth borate.", "electronic_dielectric_constant": 2.78, "static_dielectric_constant": 9.08, "mean_born_charges_e": {"Al": 2.84, "Ge": 3.4, "O": -1.75, "Si": 3.19, "Sr": 2.54}}, "run_times": ["r²SCAN+rVV10 relaxation, perturbation theory with a field and Allen–Feldman sums in our DFT code (97 atoms): 389 s on 16 vCPUs (AMD EPYC)."]}